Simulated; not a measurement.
{"fragment": "COOH", "formula": "CHO2", "face": "CsCl-type RuSi(110)", "about": "Part of a network of reactions for the thermal atomic layer deposition of RuSi on itself. The slab was cut from the crystal at rev-vdW-DF2's lattice (a = 2.931 Å), and is 6.3 Å thick, with its lowest 50% of atoms held and Ru and Si outermost. In rev-vdW-DF2 it had the lowest surface energy of 8 endings of 5 low-index faces that aren't polar, each in its smallest cell, at chemical potentials midway between those of the film's equilibria with its two neighbouring solids. In rev-vdW-DF2's tests of this slab with Cl, CO and an adatom, a finer k-mesh than the energies' moved an energy of adsorption by up to 0.03 eV (1.5%), a wider cell (where the site was the same) by 0.02 eV (1.1%), and more held layers by 0.04 eV (2.2%), where the percentages are of those energies' mean size. The film is taken to be this form of the crystal, though it may grow in another, or be amorphous.", "method": "Plane-wave PAW DFT. rev-vdW-DF2 made the structures and vibrations, from starts that learned potentials proposed, and r²SCAN+rVV10, optB88-vdW and RPBE are single points on those structures. optB88-vdW is close kin to rev-vdW-DF2, so their agreement shows little, and RPBE has no dispersion, so it binds large fragments too weakly. A star marks what is adsorbed. Each fragment is alone in its cell on a clean face, where a film that grows is crowded and rough. Energies are electronic, with no zero-point energy unless they say so. The slab is Ru32Si32, with its lowest 32 atoms held, in a cell of 0.97 nm² by 22.5 Å, with a dipole correction. Its k-mesh is 2×2 shifted for structures and 3×3 for energies, which are extrapolated from a Gaussian smearing of 0.2 eV. Each energy had a search for lower electronic states. rev-vdW-DF2's also tested for a magnet, and the other methods have spin only where it found one. Free molecules and solids were relaxed in rev-vdW-DF2 too, in cells and meshes of their own, and each method has one cutoff for them and the slab. Atoms count as bonded within 1.22 times the sum of their covalent radii plus 0.1 Å, and hollows of different stacking aren't told apart. Wavenumbers are with the slab held still, so by the reduced mass the stretch of a bond to one of its atoms is too low, by up to about half where that atom is much the lighter.", "search": "The learned potential PET-MAD relaxed 112 starts, which were made by docking it at random sites. It then tried 64 changes to the lowest. Another learned potential relaxed 144 more starts. DFT relaxed 4 of the proposed structures.", "known_errors": ["Against 9 binding energies of H, O and small molecules on Ru, Rh and Ir, derived from measurements, the mean absolute error was 0.33 eV (29% of the mean size) in rev-vdW-DF2, 0.49 (43%) in r²SCAN+rVV10, 0.33 (29%) in optB88-vdW and 0.29 (25%) in RPBE. In rev-vdW-DF2, all of them were too strong. RPBE's error is mostly that of NH₃ and two alkanes, which it binds too weakly or not at all. In rev-vdW-DF2, 7 differences between them of over 0.2 eV (0.61 on average) were 25% off, and 100% had the right sign. So rev-vdW-DF2 missed our pass mark (0.2 eV and 25%, with differences under 50% off and 85% right in sign). Trends between faces are barely tested. No measured case had a halogen, a precursor or a large ligand, or was on Mo or a compound.", "A random 75 early fragments were searched again, about three times as hard and from another seed. In rev-vdW-DF2 that found a state over 0.1 eV lower (3% of a mean formation energy) in 6 of them, by at most 0.8 eV. The larger ones among them had had about 50 to 65 starts on PET-MAD, where later ones have 112."], "first_starts_that_became_something_else_on_PET-MAD": {"CO* + OH*": 6, "CO2* + H*": 4}, "formation_energy_eV": {"reaction": "2 H2O(g) + CH4(g) → COOH* + 3.5 H2(g)", "rev-vdW-DF2": 1.48, "r²SCAN+rVV10": 1.72, "optB88-vdW": 1.37, "RPBE": 2.27, "range": "0.90 eV, 53% of their mean size (0.35 eV without RPBE)", "signs": "agree"}, "in_rev-vdW-DF2": {"bonded": "O to 1 Si; C to 1 Ru", "bonds_to_the_slab_Å": {"O1–Si(s)": [1.84], "C2–Ru(s)": [2.03]}, "own_bonds_Å": {"O1–C2": 1.3, "C2–O3": 1.33, "O3–H4": 0.98}, "bader_charge_e": -0.63, "bader_charges_e": {"O1": -1.29, "C2": 1.15, "O3": -1.08, "H4": 0.58}, "work_function_eV": {"clean": 5.14, "with_it": 5.1}, "d_band_centre_of_the_bonded_atoms_when_clean_eV": -1.33, "largest_move_of_a_slab_atom_Å": 0.39, "poses_and_their_eV_above_it_on_the_structures_mesh": [["O to 1 Si; C to 1 Ru", 0.0], ["O to 1 Ru; C to 1 Ru", 0.01], ["C to 1 Ru", 0.23]], "structure_Å": "O1 0.00 0.00 2.12; C2 -0.39 1.22 1.90; O3 -0.56 1.91 3.01; H4 -0.83 2.82 2.76; Si(s) 0.18 -0.60 0.39; Ru(s) -0.71 1.83 -0.01"}, "run_times": ["a search for a fragment's poses with the learned potential PET-MAD (68 atoms): 488 s on 16 vCPUs (AMD EPYC).", "relaxations with a learned potential, and not DFT (68 atoms): 10 s on one shared H100.", "rev-vdW-DF2 relaxation of a slab, 5 runs (64 to 68 atoms): 22 to 89 s each on 16 vCPUs (AMD EPYC, Intel Xeon).", "rev-vdW-DF2 single point on a slab, with a search for lower electronic states, 4 runs (64 to 68 atoms): 13 to 207 s each on 16 vCPUs (AMD EPYC).", "r²SCAN+rVV10 single point on a slab, with a search for lower electronic states, 2 runs (64 to 68 atoms): 57 to 104 s each on 16 vCPUs (AMD EPYC).", "optB88-vdW single point on a slab, with a search for lower electronic states, 2 runs (64 to 68 atoms): 25 to 53 s each on 16 vCPUs (AMD EPYC).", "RPBE single point on a slab, with a search for lower electronic states, 2 runs (64 to 68 atoms): 15 to 29 s each on 16 vCPUs (AMD EPYC).", "rev-vdW-DF2 force constants of an adsorbate by finite differences in the DFT code (68 atoms): 283 s on 16 vCPUs (AMD EPYC)."]}